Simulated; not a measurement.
{"formula": "BaGa(BO3)F2", "space_group": "P6_3/m", "property": "point defect", "of": {"defect": "O vacancy"}, "method": {"name": "HSE06 supercell at one k-point, with the atoms held where r²SCAN left them after a search in PBEsol, and corrected for its size", "program": "VASP 6.6.1, with our DFT code for the band gap and the permittivities, and pydefect 0.10.1 for the correction", "known_error": "Seven anion vacancies' levels were 0.5 eV from measured ones on average."}, "notes": ["Charges from +2 to 0 were calculated, in a supercell of 64 atoms whose images lie 9.6 Å apart. There, at one mean-value k-point, away from Γ, VASP relaxed five defect structures with PBEsol, and then, with r²SCAN, the best at each charge that the defect held. A relaxation stops, often at its first step in the second functional, once it is predicted to gain under 4 meV more in the first or 8 meV in the second, and that gain is counted. One that runs out of steps may have up to 50 meV left. The size correction (after Kumagai and Oba) uses a static permittivity of 9.4 to 10.1 by axis.", "The remaining notes are on the crystal's structure and ground state.", "The gap in r²SCAN is typically 20 to 30% too narrow, by our tests."], "caution": "Some of these results are doubtful; see the notes after them.", "values": {"host_band_gap_eV": 7.21, "stable_charges": [2, 0], "further_charges_may_be_stable": true, "transition_levels": [{"charges": "+2/0", "above_valence_band_eV": 3.37, "below_conduction_band_eV": 3.85}]}, "structure": {"cell": {"a": 4.894, "c": 9.579}, "sites": [["Ba", "2b", 0, 0, 0], ["Ga", "2c", "1/3", "2/3", 0.25], ["B", "2d", "2/3", "1/3", 0.25], ["O", "6h", 0.3753, 0.0652, 0.25], ["F", "4f", "1/3", "2/3", 0.0457]], "relaxed_in": "r²SCAN", "starting_structure": "a measured one from the Crystallography Open Database"}, "ground_state": {"method": "r²SCAN", "program": "our DFT code", "energy_above_hull_meV_per_atom": 0, "magnetic_order": "none"}, "notes_on_the_results": {"notes": ["VASP then ran HSE06 on three of the defect's structures and on the perfect cell, with the atoms held. Those are the states that were stable in r²SCAN or might become so, and the hybrid hasn't tested any other charge. The valence-band top is the perfect cell's highest level, moved by r²SCAN's step from its k-point to the true top, and the gap of 7.2 eV is HSE06's by our DFT code.", "As the Fermi level rises through the gap, the defect's charge goes from +2 to 0. (+2/0) lies 3.37 eV above the valence-band top and 3.85 eV below the conduction-band bottom. It takes more than one electron at once (negative U), and there the charge +1 lies 0.67 eV higher. No negative state was found to be stable in the gap.", "Counting from the valence-band top, the study from r²SCAN's energies, in the same gap, has (+2/0) at 3.25 eV.", "At a charge of +2, its nearest B (at first 1.37 Å away) moves about 0.45 Å outwards. At a charge of 0, its nearest B (at first 1.37 Å away) moves about 0.2 Å inwards.", "No run was made at a negative charge, since the search stops where PBEsol shows no level of the defect's own for more electrons, so such a state isn't ruled out.", "HSE06 often makes so wide a gap too narrow, by a few tenths of an eV or, in the widest, by over 2 eV, so levels may lie further from one edge or both than is given, and one just inside the true gap may be missed."]}, "run_times": {"this_property": ["Our DFT code, r²SCAN single point (16 atoms, 75 k-points): 12 s on 4 vCPUs (AMD EPYC).", "Our DFT code, HSE06 single point with band energies (16 atoms, 32 k-points, bands at 1 k-point): 29 s on 16 vCPUs (AMD EPYC).", "Our DFT code, r²SCAN single point with band energies (16 atoms, 108 k-points, bands at 4 k-points): 19 s on 4 vCPUs (Intel Xeon).", "Our DFT code, r²SCAN DFPT Γ-point phonons, permittivity and Born charges with their ground state (16 atoms, 75 k-points, further k-points of its own for the field's response): 20 s on 16 vCPUs (AMD EPYC).", "pydefect, finite-size charge corrections, 8 runs: 2 s each on 4 vCPUs (Intel Xeon), summing to 16 s.", "Its runs, timed or not, include those on the perfect crystal, and the semilocal search for the defect's structures."]}}